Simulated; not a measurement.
{"formula": "Rb3NpPu3S8", "space_group": "R-3m", "property": "electric field gradients and quadrupole couplings", "method": {"name": "r²SCAN+rVV10", "program": "dft", "known_error": "In our tests on 74 crystals, none a known magnet or with a U, 83 quadrupole couplings lay typically 10% from the measured ones, but small ones can be far off, and in four salts with nearly degenerate d orbitals Fe's Mössbauer splittings were mostly 1.6 to 3 times too large."}, "notes": ["The gradients are for atoms at rest. Vzz is the tensor's principal value of largest size. A coupling is the size of eQVzz/h, for the isotope's tabulated quadrupole moment Q (Stone, IAEA, INDC(NDS)-0833, 2021). A site's number counts its element's sites in the structure's order.", "Spin–orbit coupling is left out, which can move the gradients at and beside Np and Pu. In our tests it moved some heavy elements' by next to nothing, and Bi's in Bi₂Se₃ by over half.", "The gradients are those of the magnetic state, whose order, uneven filling of the orbitals or slight distortion can give a site a gradient or an asymmetry that the structure's symmetry forbids. Where it makes a site's atoms differ, the largest is given. An NQR line leaves out the hyperfine field of that order, which would split it.", "The remaining notes are on the crystal's structure and ground state.", "A partly filled 5f shell has several states in r²SCAN, and a calculation can end in one that is up to 0.1 eV per atom above the lowest, with another gap and another ranking of the magnetic orders.", "The ground state's moments on neptunium and plutonium are the spins alone, without the orbital moments that spin–orbit coupling brings. The real moments on neptunium and plutonium, and their order, may be quite different, or they may vanish.", "r²SCAN puts the filled 5f levels of neptunium and plutonium too high and the empty ones too low, so the real gap may be much wider than r²SCAN's.", "With spin–orbit coupling a gap in r²SCAN+rVV10 is usually too narrow, so it needn't be nearer the real one than the gap without.", "r²SCAN+rVV10 can choose the wrong magnetic order, or give one to a crystal that really has none."], "caution": "The crystal's structure or ground state is in some doubt; see the notes after the results.", "structure": {"cell": {"a": 8.229, "c": 22.963}, "sites": [["Rb", "9d", 0.5, 0, 0.5], ["Np", "3a", 0, 0, 0], ["Pu", "9e", 0.5, 0, 0], ["S", "6c", 0, 0, 0.269], ["S", "18h", 0.1617, 0.8383, 0.0627]], "relaxed_in": "r²SCAN+rVV10", "starting_structure": "a calculated one from the Alexandria database"}, "values": {"sites": {"Rb": {"Vzz_1e21_V_per_m2": -5.5, "asymmetry": 0.4, "Vzz_axis": "along c", "isotope": "87Rb", "quadrupole_coupling_size_MHz": 17.8, "highest_NQR_line_MHz": 9.11}, "Np": {"Vzz_1e21_V_per_m2": null}, "Pu": {"Vzz_1e21_V_per_m2": null}, "S1": {"Vzz_1e21_V_per_m2": 0.43, "asymmetry": 0.0, "isotope": "33S", "quadrupole_coupling_size_MHz": 0.725, "highest_NQR_line_MHz": 0.363}, "S2": {"Vzz_1e21_V_per_m2": 0.5, "asymmetry": 0.47, "isotope": "33S", "quadrupole_coupling_size_MHz": 0.835, "highest_NQR_line_MHz": 0.433}}}, "ground_state": {"method": "r²SCAN+rVV10", "program": "dft", "energy_above_hull_meV_per_atom": 0, "magnetic_order": "ferromagnetic", "kind_of_order_is_decided_in_this_method": false}, "notes_on_the_results": {"notes": ["In 10²¹ V/m², Vzz comes out as +18.8 (asymmetry 0.00) at Np and +20.8 (asymmetry 0.10) at Pu. That isn't given as a value, since the f shell may be partly filled, and this calculation can't be relied on for which of its orbitals are filled.", "The remaining notes are on the crystal's structure and ground state.", "The magnetic order is undecided, since the lowest states are too close to rank with confidence."]}, "run_times": {"this_property": ["r²SCAN+rVV10 single point with electric field gradients (15 atoms, 100 k-points, spin-polarised): 50 s on 16 vCPUs (AMD EPYC)."]}}